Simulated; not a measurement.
{"formula": "CaTiO3", "space_group": "Cmcm", "property": "Seebeck coefficient against doping and temperature", "of": {"carriers": "holes"}, "method": {"name": "Boltzmann equation at a constant relaxation time, on r²SCAN's bands with spin–orbit coupling", "program": "The DFT code and BoltzTraP2 26.3.1"}, "notes": ["BoltzTraP2 interpolated the bands from 263 k-points that symmetry leaves distinct, and misses further points near the edges by about 1 meV.", "Each mass is that of one parabolic band with as many holes and the same conductivity or Seebeck coefficient.", "The values without an axis are for grains of all orientations side by side.", "While one sign of carrier conducts, the coefficient depends on how the relaxation time changes with energy, and not on its length. The second set of values has scattering in proportion to the density of states, which in doped crystals missed measurements by more, nearly always falling short, and sometimes had the wrong sign.", "Doping only moves the Fermi level in the static crystal's bands, which is crude at 10²¹ per cm³. Phonon drag and polarons are left out, and whether the crystal can be so doped or so heated isn't calculated.", "The remaining notes are on the crystal's structure and ground state.", "A real form can lie above another if it is made at high pressure or temperature. DFT can also misrank two forms, as r²SCAN puts rutile above anatase, and hcp Co above bcc.", "The gap in r²SCAN is typically 20 to 30% too narrow, by our tests."], "caution": "Some of these results are doubtful; see the notes after them.", "values": {"net_doping_per_cm3": [1e+18, 1e+19, 1e+20, 1e+21], "seebeck_coefficient_microvolt_per_K": {"300 K": [639, 441, 246, 84], "600 K": [726, 528, 331, 150], "900 K": [790, 591, 394, 209]}, "seebeck_coefficient_with_scattering_by_density_of_states_microvolt_per_K": {"300 K": [596, 398, 207, 56], "600 K": [676, 478, 281, 98], "900 K": [724, 526, 328, 137]}, "seebeck_coefficient_by_axis_microvolt_per_K": {"a": {"300 K": [614, 417, 223, 58], "600 K": [764, 567, 376, 252], "900 K": [918, 720, 525, 350]}, "b": {"300 K": [646, 448, 254, 92], "600 K": [733, 535, 338, 154], "900 K": [788, 590, 392, 202]}, "c": {"300 K": [636, 438, 242, 78], "600 K": [715, 517, 320, 136], "900 K": [770, 572, 375, 186]}}, "conductivity_over_relaxation_time_1e18_per_ohm_m_s": {"300 K": [0.015, 0.15, 1.5, 14], "600 K": [0.014, 0.14, 1.4, 13], "900 K": [0.012, 0.12, 1.1, 11]}, "conductivity_over_relaxation_time_by_axis_1e18_per_ohm_m_s": {"a": {"300 K": [0.0025, 0.025, 0.24, 1.5], "600 K": [0.0021, 0.021, 0.2, 1.9], "900 K": [0.0026, 0.026, 0.26, 2.8]}, "b": {"300 K": [0.02, 0.2, 2.0, 20], "600 K": [0.019, 0.19, 1.9, 18], "900 K": [0.016, 0.16, 1.6, 15]}, "c": {"300 K": [0.024, 0.24, 2.4, 21], "600 K": [0.02, 0.2, 2.0, 18], "900 K": [0.016, 0.16, 1.6, 14]}}, "fermi_level_below_the_valence_band_top_eV": {"300 K": [-0.13, -0.07, 0.0, 0.11], "600 K": [-0.31, -0.19, -0.07, 0.08], "900 K": [-0.53, -0.35, -0.17, 0.03]}, "conductivity_mass_in_electron_masses": {"300 K": [1.8, 1.8, 1.8, 2.0], "600 K": [2.0, 2.0, 2.0, 2.2], "900 K": [2.4, 2.4, 2.5, 2.7]}, "seebeck_mass_in_electron_masses": {"300 K": [3.1, 3.1, 3.1, 2.9], "600 K": [3.0, 3.0, 3.0, 3.1], "900 K": [3.3, 3.3, 3.3, 3.5]}, "highest_power_factor_over_relaxation_time_1e10_W_per_m_K2_s": {"300 K": 12, "600 K": 29, "900 K": 46}, "doping_at_that_power_factor_per_cm3": {"300 K": 4e+20, "600 K": 1e+21, "900 K": 1e+21}, "seebeck_coefficient_at_that_power_factor_microvolt_per_K": {"300 K": 146, "600 K": 150, "900 K": 209}, "gap_of_these_bands_eV": 2.56}, "structure": {"cell": {"a": 7.599, "b": 7.675, "c": 7.668}, "sites": [["Ca", "4c", 0, 0.0097, 0.25], ["Ca", "4c", 0, 0.5148, 0.25], ["Ti", "8d", 0.25, 0.25, 0], ["O", "8e", 0.2052, 0, 0], ["O", "8f", 0, 0.2919, 0.0438], ["O", "8g", 0.2048, 0.745, 0.25]], "relaxed_in": "r²SCAN", "starting_structure": "a calculated one from the Materials Project"}, "ground_state": {"method": "r²SCAN", "program": "dft", "energy_above_hull_meV_per_atom": 12, "magnetic_order": "none"}, "notes_on_the_results": {"notes": ["The bands have a gap of 2.56 eV, against a gap of 2.56 eV without spin–orbit coupling.", "Within 0.3 eV of their top, the valence bands have maxima at a point near k = (0.25, 0, 0) (2 valleys), at Γ (one valley, 0.20 eV lower), at Γ (one valley, 0.24 eV lower), at Γ (one valley, 0.28 eV lower) and further off at other points. Here k is in the reciprocal axes of the conventional cell. Valleys with a barrier of under 15 meV between them count as one.", "The highest power factor is sought among the dopings of 10¹⁷ to 10²¹ per cm³ that give the coefficient the carriers' own sign, and leave the Fermi level within 0.5 eV of the gap. At 600 and 900 K it is still rising at one of those limits.", "The remaining notes are on the crystal's structure and ground state.", "The crystal lies 12 meV per atom above another structure of this formula, a measured one (COD 1567488) in space group Pnma."], "on_the_method": {"known_error": "In our only tests with gaps over 1 eV in r²SCAN, on three oxides and TiCoSb, whose gaps reach 2.2 eV, it fell short of all 14 measured coefficients, typically by a third."}}, "run_times": {"this_property": ["r²SCAN+SOC single point with band energies, 3 runs (20 atoms, 36 k-points): from 26 s (bands at 42 k-points) to 49 s (bands at 154 k-points) on 16 vCPUs (AMD EPYC), summing to 1.9 min.", "BoltzTraP2, band interpolation and Boltzmann transport (20 atoms, 18 bands, 263 irreducible k-points): 7 s on 4 vCPUs (AMD EPYC).", "BoltzTraP2, band interpolation and search for valleys (20 atoms, 18 bands, 263 irreducible k-points): 3 s on 4 vCPUs (AMD EPYC).", "Together these used 31 vCPU-minutes."]}}